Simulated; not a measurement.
{"formula": "ZnIn2TeS3", "space_group": "P1", "property": "spin–orbit splittings at the band edges", "method": {"name": "r²SCAN with spin–orbit coupling", "program": "dft", "known_error": "In our tests on 11 semiconductors with no atom heavier than tellurium, r²SCAN's split-off energies were typically 5% under the measured ones (in Carrier and Wei, arXiv:cond-mat/0403409), while its gaps are usually too narrow, and its spin splittings have had only one test against measurement (Sakano et al., arXiv:1205.3005)."}, "notes": ["The bands, and so the gap, were made self-consistent with spin–orbit coupling, with no atom moved.", "Coordinates of k are in the reciprocal axes of the conventional cell.", "The remaining notes are on the crystal's structure and ground state.", "The gap in r²SCAN+rVV10 is typically 20 to 30% too narrow, by our tests."], "caution": "Some of these results are doubtful; see the notes after them.", "structure": {"cell": {"a": 5.636, "b": 5.672, "c": 6.837, "alpha": 112.42, "beta": 112.2, "gamma": 91.64}, "sites": [["Zn", "1a", 0, 0, 0], ["In", "1a", 0.5124, 0.4818, 0.9941], ["In", "1a", 0.7378, 0.2176, 0.4791], ["Te", "1a", 0.1402, 0.6466, 0.703], ["S", "1a", 0.3581, 0.3534, 0.2422], ["S", "1a", 0.6344, 0.0946, 0.7533], ["S", "1a", 0.8934, 0.8575, 0.2417]], "relaxed_in": "r²SCAN+rVV10", "starting_structure": "a calculated one from the Open Quantum Materials Database"}, "values": {"r²SCAN_gap_without_the_coupling_eV": 1.56, "r²SCAN_gap_with_the_coupling_eV": 1.52, "valence_top_at": "near k = (−0.01, 0.01, 0.01)", "conduction_bottom_at": "near k = (−0.01, 0.01, 0.01)", "valence_spin_splitting_meV": 9, "valence_spin_splitting_coefficient_α_eV_Å": 0.27, "conduction_spin_splitting_meV": 7, "conduction_spin_splitting_coefficient_α_eV_Å": 0.39}, "ground_state": {"method": "r²SCAN+rVV10", "program": "dft", "energy_above_hull_meV_per_atom": 46, "magnetic_order": "none"}, "notes_on_the_results": {"notes": ["Without the coupling, the valence edge at Γ has three levels within 472 meV. With it, the second pair of levels there lies 367 meV lower than the first, and the third 611 meV lower. The closest fit to one threefold level has a split-off energy of 296 meV. That doesn't count as a value, since levels so far apart may be unrelated, and fit by chance.", "Without the coupling, the conduction edge isn't a threefold level that lies clear of the other bands, so it gets no split-off energy.", "Spins at the valence edge: the band's two branches lie 9.5 meV apart. The edge lies 0.026 Å⁻¹ from Γ, where time reversal makes them meet, and 1.6 meV higher than the band there. Near Γ they part by 2αk, with a linear coefficient α of 0.27 eV Å roughly along [3 0 −1], 0.11 roughly along [0 3 1], and next to nothing at right angles to both. The edge's offset is partly in a direction with less splitting, and parts the levels only as 0.018 Å⁻¹ would at the largest α. The spins mix Rashba's pattern with a radial one. Their component along any one axis makes up at most 87% of their squared length, with each direction of k weighted by its splitting squared. Rashba's pattern makes up 43% of the spins' squared length, with the same weights.", "Spins at the conduction edge: the band's two branches lie 7.3 meV apart. The edge lies 0.010 Å⁻¹ from Γ, where time reversal makes them meet, and 1.8 meV lower than the band there. Near Γ they part by 2αk, with a linear coefficient α of 0.39 eV Å roughly along [1 −1 −1], 0.29 roughly along [3 2 3], and next to nothing at right angles to both. The spins circle round the point at right angles to k, in Rashba's pattern. Their component along any one axis makes up at most 64% of their squared length, with each direction of k weighted by its splitting squared. Rashba's pattern makes up 97% of the spins' squared length, with the same weights."]}, "run_times": {"this_property": ["r²SCAN single point (7 atoms, 4×4×4 k-mesh): 12 s on 4 vCPUs (AMD EPYC).", "r²SCAN single point (7 atoms, 294 k-points): 12 s on 16 vCPUs (AMD EPYC).", "r²SCAN single point with band energies (7 atoms, 4×4×4 k-mesh, bands at 202 k-points): 10 s on 16 vCPUs (AMD EPYC).", "r²SCAN single point with band energies (7 atoms, 4×4×4 k-mesh, bands at 7 k-points): 13 s on 4 vCPUs (AMD EPYC).", "r²SCAN+SOC single point with band energies (7 atoms, 4×4×4 k-mesh, with a search for the band edges over many further k-points): 32 s on 16 vCPUs (AMD EPYC).", "Together these used 16 vCPU-minutes."]}}